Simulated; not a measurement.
{"formula": "Pb4Zr3TiO12", "space_group": "I4mm", "property": "Seebeck coefficient against doping and temperature", "of": {"carriers": "holes"}, "method": {"name": "Boltzmann equation at a constant relaxation time, on HSE06's bands with spin–orbit coupling, as our own script fitted them to its levels and r²SCAN's", "program": "The DFT code and BoltzTraP2 26.3.1"}, "notes": ["BoltzTraP2 interpolated the bands from 79 k-points that symmetry leaves distinct, and misses further points near the edges by about 2 meV.", "Each mass is that of one parabolic band with as many holes and the same conductivity or Seebeck coefficient.", "The values without an axis are for grains of all orientations side by side.", "While one sign of carrier conducts, the coefficient depends on how the relaxation time changes with energy, and not on its length. The second set of values has scattering in proportion to the density of states, which in doped crystals missed measurements by more, nearly always falling short, and sometimes had the wrong sign.", "The highest power factor is sought among the dopings of 10¹⁷ to 10²¹ per cm³ that give the coefficient the carriers' own sign, and leave the Fermi level within 0.5 eV of the gap.", "Doping only moves the Fermi level in the static crystal's bands, which is crude at 10²¹ per cm³. Phonon drag and polarons are left out, and whether the crystal can be so doped or so heated isn't calculated.", "The remaining notes are on the crystal's structure and ground state.", "The gap in r²SCAN is typically 20 to 30% too narrow, by our tests.", "With spin–orbit coupling a gap in r²SCAN is usually too narrow, so it needn't be nearer the real one than the gap without."], "caution": "Some of these results are doubtful; see the notes after them.", "values": {"net_doping_per_cm3": [1e+18, 1e+19, 1e+20, 1e+21], "seebeck_coefficient_microvolt_per_K": {"300 K": [498, 301, 125, 33], "600 K": [587, 389, 200, 65], "900 K": [642, 444, 251, 97]}, "seebeck_coefficient_with_scattering_by_density_of_states_microvolt_per_K": {"300 K": [450, 255, 88, 10], "600 K": [534, 337, 150, 22], "900 K": [583, 385, 193, 37]}, "seebeck_coefficient_by_axis_microvolt_per_K": {"a": {"300 K": [499, 302, 126, 32], "600 K": [586, 389, 199, 63], "900 K": [641, 443, 250, 93]}, "c": {"300 K": [493, 297, 125, 35], "600 K": [587, 390, 202, 73], "900 K": [647, 449, 257, 112]}}, "conductivity_over_relaxation_time_1e18_per_ohm_m_s": {"300 K": [0.045, 0.45, 4.4, 34], "600 K": [0.043, 0.43, 4.2, 33], "900 K": [0.039, 0.39, 3.8, 31]}, "conductivity_over_relaxation_time_by_axis_1e18_per_ohm_m_s": {"a": {"300 K": [0.055, 0.55, 5.4, 41], "600 K": [0.052, 0.52, 5.1, 40], "900 K": [0.048, 0.48, 4.7, 37]}, "c": {"300 K": [0.025, 0.25, 2.4, 19], "600 K": [0.024, 0.24, 2.3, 19], "900 K": [0.022, 0.22, 2.2, 19]}}, "fermi_level_below_the_valence_band_top_eV": {"300 K": [-0.09, -0.02, 0.06, 0.31], "600 K": [-0.23, -0.11, 0.03, 0.3], "900 K": [-0.39, -0.21, -0.02, 0.27]}, "conductivity_mass_in_electron_masses": {"300 K": [0.63, 0.62, 0.64, 0.83], "600 K": [0.66, 0.66, 0.68, 0.85], "900 K": [0.71, 0.72, 0.73, 0.9]}, "seebeck_mass_in_electron_masses": {"300 K": [1.0, 1.0, 1.0, 1.1], "600 K": [1.0, 1.0, 1.0, 1.1], "900 K": [1.1, 1.1, 1.1, 1.2]}, "highest_power_factor_over_relaxation_time_1e10_W_per_m_K2_s": {"300 K": 7.0, "600 K": 18, "900 K": 32}, "doping_at_that_power_factor_per_cm3": {"300 K": 9e+19, "600 K": 2e+20, "900 K": 4e+20}, "seebeck_coefficient_at_that_power_factor_microvolt_per_K": {"300 K": 135, "600 K": 144, "900 K": 142}, "gap_of_these_bands_eV": 3.02}, "structure": {"cell": {"a": 8.148, "c": 8.56}, "sites": [["Pb", "8c", 0.2385, 0.2385, 0], ["Zr", "2a", 0, 0, 0.2901], ["Zr", "4b", 0, 0.5, 0.2836], ["Ti", "2a", 0, 0, 0.774], ["O", "2a", 0, 0, 0.0598], ["O", "2a", 0, 0, 0.57], ["O", "4b", 0, 0.5, 0.0535], ["O", "8d", 0.2405, 0, 0.8204], ["O", "8d", 0.2511, 0, 0.3276]], "relaxed_in": "r²SCAN", "starting_structure": "an ordered model of a disordered alloy, made by putting other elements into a structure from the Materials Project or the Crystallography Open Database and relaxing it with the learned potential PET-OMat"}, "ground_state": {"method": "r²SCAN", "program": "dft", "energy_above_hull_meV_per_atom": 40, "magnetic_order": "none"}, "notes_on_the_results": {"notes": ["The bands are r²SCAN's, corrected by a fit to HSE06's own levels at 35 k-points. Near the edges the fit misses a point that is left out of it by about 5 meV, on average.", "The bands have a gap of 3.02 eV, against a gap of 2.45 eV in r²SCAN with spin–orbit coupling.", "Within 0.3 eV of their top, the valence bands have maxima at the zone-boundary point k = (0, 0, 1) (one valley, shared by 2 bands). Here k is in the reciprocal axes of the conventional cell. Valleys with a barrier of under 15 meV between them count as one.", "The remaining notes are on the crystal's structure and ground state.", "Another structure of this formula, one from the Materials Project in space group Pm, lies 9 meV per atom below the crystal."], "on_the_method": {"known_error": "In our only tests with gaps over 1 eV in r²SCAN, on three oxides and TiCoSb, whose gaps reach 2.2 eV, it fell short of all 14 measured coefficients, typically by a third."}}, "run_times": {"this_property": ["r²SCAN+SOC single point with band energies, 5 runs (20 atoms, 32 k-points): from 18 s (bands at 5 k-points) to 48 s (bands at 43 k-points) on 16 vCPUs (AMD EPYC), summing to 2.6 min.", "Gaussian-process model of a hybrid's correction to the bands, 3 runs: 1 to 3 s each on 4 vCPUs (AMD EPYC), summing to 6 s.", "HSE06+SOC single point with band energies, 3 runs (20 atoms, 16 k-points, light settings): from 98 s (bands at 9 k-points) to 3.1 min (bands at 12 k-points) on 32 vCPUs (AMD EPYC), summing to 7.5 min.", "BoltzTraP2, band interpolation and Boltzmann transport (20 atoms, 20 bands, 79 irreducible k-points): 6 s on 4 vCPUs (AMD EPYC).", "BoltzTraP2, band interpolation and search for valleys (20 atoms, 20 bands, 79 irreducible k-points): 2 s on 4 vCPUs (AMD EPYC).", "Together these used 4.7 vCPU-hours."]}}